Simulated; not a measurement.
{"property": "binding energies and charge levels of a defect pair", "host": "β-Ga₂O₃", "formula": "Ga2O3", "space_group": "C2/m", "defect": "Si on a site of Ga next to Zr on a site of Ga", "symbol": "Si_Ga–Zr_Ga", "method": "The defects' values and the gaps are calculated by DFT, and not measured. The main ones are the hybrid HSE06's, with PBE0's and r²SCAN's beside them where those were obtained. The program is the DFT code, a plane-wave PAW code, at 420 eV, with one mean-value k-point in each supercell. In every functional the cell is held at r²SCAN's lattice, and the host's sites and the distances between them are r²SCAN's. At each charge r²SCAN relaxed many starts in the small cell (sites, bonds made or broken, spins and random moves), and the best of those in the main cell. HSE06 then relaxed the best few at the charges that might be stable, with further starts where a carrier might settle on one atom. PBE0, whose gap is wider, relaxed HSE06's lowest states again. Charged cells have Kumagai and Oba's correction (Phys. Rev. B 89, 195205), by our own code, with the static permittivity. Band edges are the perfect crystal's in the same functional, a hybrid's from a coarse mesh plus r²SCAN's change to a fine one, and they aren't shifted to the measured gap. As a check of the size, r²SCAN's lowest structures were relaxed again in the large cell. There is no spin–orbit coupling, dispersion term or vibrational energy. Each run's spin is collinear and fixed. Open shells with no net spin were tried only on dangling bonds in a covalent crystal, or where some moments had turned over by themselves. Holes on separate anions were mostly tried only with parallel spins, so their net spin is undecided.", "known_error": "Against 60 measured levels of pairs, most of them in Si and none a deep one in an oxide, this method's HSE06 missed by 0.09 eV on average and by at most 0.42, so close levels or spins may be in the wrong order, and 14 of the 60 came out metastable or at or beyond a band's edge. Against 18 measured binding energies HSE06 missed by 0.21 eV on average and by at most 0.74, nearly always binding too strongly. Other functionals' values weren't checked against measurements. Levels in wide-gap oxides and nitrides are probably less sure, since they move with the share of exact exchange. The large cell moved about 95% of r²SCAN's levels and bindings by 0.09 eV or less, though it tends to move a layered host's further. Searching 61 defects again, with three times the random moves, found a lower state in HSE06 for 5 of them, by 0.2 to 0.5 eV, and at 7 of 183 stable charges.", "definitions": "The two parts are nearest neighbours of their kinds of site, and an interstitial lies beside its partner or on an atom beside it. A binding energy is the separate parts' energy less the pair's, so it's positive where they attract. At a fixed charge the parts share it in the cheapest way that their counted states allow, which may leave a hole (h⁺) or an electron (e⁻) to the crystal. At a given Fermi level each has its own stable charge, and electrons come and go at that level. A neutral defect is the lowest of its neutral state and its charged ones with their carriers given to the crystal, at the band's edge or self-trapped. Each charge has the lowest sites, shape and spin that were found for it, so a level may join states on unlike sites. Levels are thermodynamic. Stable charges, structures and unlabelled values are HSE06's. A level at or just beyond an edge is of a localised state, and may lie inside the real gap, above all where HSE06's is too narrow. Another functional's values are for the same charges, from its own valence band, and may lie outside its own gap. They're left out where no such state was obtained in it, or its lowest isn't counted. A state isn't counted if a carrier has over 30% of its weight spread on the far half of the atoms, so shallow, hydrogen-like levels are missing, and such a donor or acceptor shows as charged across the gap. Nor is one in which the host breaks down at an extreme charge, by joining its anions with more holes than the parts bring or by further atoms leaving their sites, though most that have a milder charge's shape do count, as do most pairs with v_O at +2. Such states weren't searched in full. A state's energy is its cell's less the perfect cell's, with its electrons exchanged at the valence band's top and no reservoir for its atoms. Its nearest atoms are in Å from its middle. An atom's moment is the spin in its share of the cell, which can be a neighbour's dangling bond's. A small v is a vacancy.", "band_gap_eV": {"HSE06": 4.18, "PBE0": 4.9, "r2SCAN": 3.03}, "binding_energies": {"at_fixed_charge": [{"reaction": "Si_Ga(+1) + Zr_Ga(+1) → Si_Ga–Zr_Ga(+2)", "binding_eV": {"HSE06": -0.22, "PBE0": -0.22, "r2SCAN": -0.23, "r2SCAN_in_the_large_cell": -0.22}}], "by_fermi_level_in_HSE06": [{"fermi_level": "the host's own trapped hole's", "reaction": "Si_Ga(+1) + Zr_Ga(+1) → Si_Ga–Zr_Ga(+2)", "binding_eV": {"HSE06": -0.22}}, {"fermi_level": "mid-gap", "reaction": "Si_Ga(+1) + Zr_Ga(+1) → Si_Ga–Zr_Ga(+2)", "binding_eV": {"HSE06": -0.22}}, {"fermi_level": "the conduction band's bottom", "reaction": "Si_Ga(+1) + Zr_Ga(+1) → Si_Ga–Zr_Ga(+2)", "binding_eV": {"HSE06": -0.22}}], "between_neutral_defects_in_HSE06": {"binding_eV": {"HSE06": -0.22}, "with_their_carriers_in_the_crystal": ["Si_Ga–Zr_Ga(+2)", "Si_Ga(+1)", "Zr_Ga(+1)"]}, "further_apart_in_r2SCAN": {"charge": 2, "about": "Some pairings beyond nearest neighbours, on the nearest pair's kinds of site, each relaxed once at its spin, with no search. A negative energy means that it's bound more strongly.", "pairings": [{"sites_apart_Å": 4.47, "energy_above_the_nearest_pair_eV": {"r2SCAN": 0.02}}]}}, "stable_charges_in_HSE06": [2], "charge_transition_levels": [], "parts_alone": {"Si_Ga": {"stable_charges_in_HSE06": [1], "charge_transition_levels": []}, "Zr_Ga": {"stable_charges_in_HSE06": [1], "charge_transition_levels": []}}, "states": [{"method": "HSE06", "charge": 2, "stable_for_fermi_levels_eV": [0.0, 4.18], "net_spin_μB": 0, "structure": "One Si lies on a 4-fold site of Ga, with 4 O at 1.64 to 1.65 Å. One Zr lies on a 6-fold site of Ga, with 6 O at 2.01 to 2.16 Å. Those two atoms are 3.36 Å apart.", "energy_eV": {"HSE06": 2732.403}, "of_which_Kumagai_Oba_correction_eV": 0.709, "nearest_atoms": ["Si 1.65 0.00 -0.28", "Zr -1.65 0.00 0.28", "O 1.18 0.00 -1.85", "O 2.51 -1.38 -0.01", "O 2.51 1.37 0.00", "O 0.42 0.00 0.81", "O -1.32 1.63 -0.86", "O -1.31 -1.62 -0.86", "O -3.66 0.00 0.00", "O -1.77 1.52 1.82", "O -1.76 -1.52 1.82"], "next_state_found": {"method": "HSE06", "higher_by_eV": {"HSE06": 0.07}, "net_spin_μB": 0, "structure": "One Si lies on a 4-fold site of Ga, with 4 O at 1.64 to 1.66 Å. One Zr lies on a 6-fold site of Ga, with 6 O at 2.00 to 2.25 Å. Those two atoms are 3.51 Å apart."}}], "search": {"charges_tried": [0, 1, 2], "r2SCAN_relaxations_in_the_small_cell": 214, "r2SCAN_relaxations_in_the_main_cell": 10, "HSE06_relaxations": 3}, "host_crystal": {"lattice": "relaxed in r²SCAN", "primitive_cell_Å": ["0.0000 3.0389 0.0000", "-1.3883 0.0000 5.6397", "6.1273 -1.5195 0.0024"], "atoms_Å": ["Ga 0.7000 0.0000 1.6630", "Ga 4.0390 1.5195 3.9792", "Ga 3.9246 0.0000 1.0480", "Ga 0.8144 1.5195 4.5941", "O 1.1667 0.0000 3.4363", "O 3.5723 1.5195 2.2059", "O 2.0360 0.0000 0.3591", "O 2.7030 1.5195 5.2830", "O 5.0319 0.0000 4.2674", "O -0.2929 1.5195 1.3748"], "static_permittivity_in_r2SCAN_xx_yy_zz": [10.2, 10.4, 12.2], "supercells": {"small": {"atoms": 80, "nearest_image_Å": 9.5}, "main": {"atoms": 170, "nearest_image_Å": 12.6, "matrix": [[-2, -2, -1], [-4, 1, 0], [1, -1, -2]], "k_point": [0.23, -0.188, -0.083]}, "large": {"atoms": 340, "nearest_image_Å": 16.3}}}, "notes_on_the_results": {"notes_with_values_in_HSE06_unless_they_name_another_method": ["In HSE06 the host traps a hole by itself, 0.24 eV from the band's edge, so a further one that a defect holds no more than 0.05 eV deeper isn't counted."]}, "run_times": ["search of many r²SCAN relaxations, four at a time, in the small cell, 7 runs (80 atoms): 773 to 1,283 s each on 16 vCPUs (AMD EPYC).", "r²SCAN relaxation, in the main cell, 12 runs: 50 to 129 s each on 8 vCPUs (AMD EPYC).", "HSE06 band edges, in the primitive cell (10 atoms): 16 s on 32 vCPUs (AMD EPYC).", "r²SCAN band edges, in the primitive cell, 2 runs (10 atoms): 4 to 44 s each on 32 vCPUs (AMD EPYC).", "HSE06 relaxation, in the main cell, 4 runs: 7 s each on one H100.", "r²SCAN relaxation, in the large cell: 58 s on 32 vCPUs (AMD EPYC).", "r²SCAN relaxation, in the large cell: 6 s on one H100.", "PBE0 relaxation, in the main cell, 2 runs: 6 to 7 s each on one H100.", "PBE0 band edges, in the primitive cell (10 atoms): 13 s on 32 vCPUs (AMD EPYC)."]}